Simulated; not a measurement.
{"formula": "LaRhIr", "space_group": "Imma", "property": "plasma frequency and Fermi velocity", "method": {"name": "r²SCAN", "program": "The DFT code and BoltzTraP2 26.3.1", "known_error": "In our tests on 28 metals, its plasma frequencies missed the measured ones by 13% in the median and were mostly too high, most of all in the magnets Fe and FeSn, at 1.7 and 2.6 times the measured."}, "notes": ["BoltzTraP2 interpolated the bands from 729 irreducible k-points. The sums over the Fermi surface are at 300 K, without spin–orbit coupling. The plasma frequency is Drude's, unscreened. All electrons are taken to have one mean free path λ, which isn't calculated. Correlations that make electrons heavier are left out."], "values": {"plasma_frequency_eV": 3.1, "rms_fermi_velocity_1e5_m_per_s": 4.23, "resistivity_times_mean_free_path_1e-16_ohm_m2": 22.5, "lowest_plasma_frequency_eV": 3.05, "highest_plasma_frequency_eV": 3.19, "resistivity_times_mean_free_path_along_best_axis_1e-16_ohm_m2": 21.7, "resistivity_times_mean_free_path_along_worst_axis_1e-16_ohm_m2": 23.0}, "structure": {"cell": {"a": 5.406, "b": 5.431, "c": 7.706}, "sites": [["La", "4e", 0, 0.25, 0.6241], ["Rh", "4a", 0, 0, 0], ["Ir", "4c", 0.25, 0.25, 0.25]], "relaxed_in": "r²SCAN", "starting_structure": "a calculated one from the Open Quantum Materials Database"}, "ground_state": {"method": "r²SCAN", "program": "dft", "energy_above_hull_meV_per_atom": 0, "magnetic_order": "none"}, "notes_on_the_results": {"notes": ["The plasma frequency is 3.19 eV along a, 3.06 along b and 3.05 along c, with a root mean square of 3.10. On their own k-mesh, these sums have 0.39 states per eV and atom at the Fermi level.", "The resistivity times λ is 21.7 × 10⁻¹⁶ Ω m² along a, 22.9 along c and 23.0 along b, with a harmonic mean of 22.5."]}, "run_times": {"this_property": ["r²SCAN single point with band energies (6 atoms, 400 k-points, bands at 125 k-points): 18 s on 4 vCPUs (AMD EPYC).", "r²SCAN single point with band energies, 4 runs (6 atoms, 400 k-points): from 11 s (bands at 320 k-points) to 15 s (bands at 729 k-points) on 16 vCPUs (AMD EPYC), summing to 52 s.", "BoltzTraP2, band interpolation and Boltzmann transport, 3 runs (6 atoms, 5 bands): from 3 s (125 irreducible k-points) to 5 s (729 irreducible k-points) on 4 vCPUs (AMD EPYC), summing to 11 s.", "Together these used 16 vCPU-minutes."]}}